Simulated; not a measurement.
{"formula": "CuMn2(PO4)3", "space_group": "P-1", "property": "orbital make-up of the electronic states", "method": {"name": "r²SCAN+U (U = 3 eV on Cu and 1.7 eV on Mn), with Löwdin's projections of the states", "program": "our DFT code", "known_error": "In our tests on eleven compounds of Cr to Ni, VASP's U, which acts on other orbitals than our DFT code's, gave the d states 1 to 9 points more of the valence edge, in one made the lowest empty state another band's, and moved the d states' centre up by up to 0.4 eV and the anion's p down by up to 0.6 in the five where those were compared, while another choice of orbitals often changes a share by 10 to 60% of itself."}, "notes": ["Our DFT code projects the states on free atoms' orbitals, made orthogonal by Löwdin's method, and our own script averages over energy, so counts and shares are approximate.", "A shell's centre is the mean energy of the middle 80% of its filled states, over all its element's atoms, and its marks are the means around their 10% and 90% points. Its count includes its share of the bonds, so a formally empty shell has one too.", "What a shell has below the lowest energy that is counted, as in the 2s bands of N, O and F, is left out, so its count can be short.", "Energies are from the valence-band top, and states are counted down to −12 eV. A shell may have gaps between its marks, so its centre is a mean and needn't be a level. Weight in a distant band can pull a mark far out, and the centre too.", "The U lowers the filled states of the shell that it acts on and raises the empty ones, so these figures depend on its size.", "The shares of the highest filled and the lowest empty state are means over any states that are degenerate with them. Those within 0.3 eV can differ, since a flatter band nearby can outweigh that state.", "The rest of the states lies in shells that aren't named, such as most elements' outer s, or in no orbital, as between the atoms. Most metals' empty p shells aren't projected on, so their neighbours' counts and shares take in part of that weight.", "The remaining notes are on the crystal's structure and ground state.", "In our tests on ten oxides and oxychlorides of divalent Cu, the gap in r²SCAN with a U missed measured ones by 0.4 eV on average, and was from 1.0 too narrow to 0.4 too wide.", "r²SCAN+U can choose the wrong magnetic order, or give one to a crystal that really has none.", "Where Cu is beyond divalent, the gap and the moments can be false: r²SCAN with a U gave both to LaCuO₃, whose films are paramagnetic metals (Wang et al., arXiv:2504.07369, 2025).", "With a U, an order of the d orbitals can distort a crystal far more than it really does."], "caution": "The crystal's structure or ground state is in some doubt; see the notes after the results.", "structure": {"cell": {"a": 8.081, "b": 8.344, "c": 8.359, "alpha": 60.41, "beta": 61.29, "gamma": 87.5}, "sites": [["Cu", "1a", 0, 0, 0], ["Cu", "1e", 0.5, 0.5, 0], ["Mn", "2i", 0.0615, 0.3531, 0.2938], ["Mn", "2i", 0.4304, 0.1385, 0.7168], ["P", "2i", 0.2438, 0.0479, 0.1983], ["P", "2i", 0.2595, 0.7624, 0.7707], ["P", "2i", 0.2736, 0.4754, 0.4689], ["O", "2i", 0.0542, 0.6891, 0.837], ["O", "2i", 0.0731, 0.8856, 0.3959], ["O", "2i", 0.0934, 0.4914, 0.6352], ["O", "2i", 0.2235, 0.092, 0.0001], ["O", "2i", 0.2363, 0.919, 0.8295], ["O", "2i", 0.2563, 0.2345, 0.1937], ["O", "2i", 0.2606, 0.4873, 0.2851], ["O", "2i", 0.2904, 0.2713, 0.5949], ["O", "2i", 0.3329, 0.6074, 0.8931], ["O", "2i", 0.393, 0.8635, 0.5243], ["O", "2i", 0.4452, 0.015, 0.1518], ["O", "2i", 0.4541, 0.6331, 0.3502]], "relaxed_in": "r²SCAN+U (U = 3 eV on Cu and 1.7 eV on Mn)", "starting_structure": "a calculated one from the Alexandria database"}, "values": {"filled_shells": {"Cu 3d": {"electrons_per_atom": 9.2, "centre_eV": -4.06, "lower_mark_eV": -6.1, "upper_mark_eV": -2.2}, "Mn 3d": {"electrons_per_atom": 4.8, "centre_eV": -4.08, "lower_mark_eV": -7.0, "upper_mark_eV": -1.1}, "P 3p": {"electrons_per_atom": 1.0, "centre_eV": -5.67, "lower_mark_eV": -7.4, "upper_mark_eV": -2.6}, "O 2p": {"electrons_per_atom": 5.0, "centre_eV": -3.51, "lower_mark_eV": -7.4, "upper_mark_eV": -0.9}}, "shares_within_0.3_eV_of_the_valence_band_top_percent": {"O 2p": 60, "Mn 3d": 34, "Cu 3d": 1, "P 3p": 1, "the rest": 5}, "shares_within_0.3_eV_of_the_conduction_band_bottom_percent": {"Cu 3d": 70, "O 2p": 22, "Mn 3d": 2, "P 3p": 1, "the rest": 5}, "shares_of_the_highest_filled_state_percent": {"O 2p": 62, "Mn 3d": 31, "Cu 3d": 3, "the rest": 4}, "shares_of_the_lowest_empty_state_percent": {"Cu 3d": 71, "O 2p": 19, "Mn 3d": 3, "P 3p": 1, "the rest": 6}, "other_spins_edge_below_the_valence_band_top_eV": 0.57, "other_spins_edge_above_the_conduction_band_bottom_eV": 0.35, "top_and_bottom_have_opposite_spins": true}, "ground_state": {"method": "r²SCAN+U", "program": "our DFT code", "energy_above_hull_meV_per_atom": 50, "magnetic_order": "ferrimagnetic", "kind_of_order_is_decided_in_this_method": false}, "notes_on_the_results": {"notes": ["The remaining notes are on the crystal's structure and ground state.", "The crystal's relaxation moved far from the starting structure.", "The crystal's relaxation began in space group R-3c with 36 atoms in the primitive cell, and didn't keep that symmetry.", "The magnetic order is undecided, since the lowest states are too close to rank with confidence.", "The gap depends on the order: in r²SCAN+U and on the same k-points, another state, with a net moment of 1.0 μB per formula unit, has a gap that is 0.06 eV wider.", "The electrons with a U may settle in several states, and this is the lowest that a search found in this cell."]}, "run_times": {"this_property": ["Our DFT code, r²SCAN+U single point with density of states (36 atoms, 100 k-points, 576-point k-mesh for the density of states, spin-polarised): 6.2 min on 16 vCPUs (AMD EPYC)."]}}